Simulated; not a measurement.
{"formula": "Sr2Cu2HfS5", "space_group": "C2/m", "property": "band gap under pressure", "method": {"name": "r²SCAN, from cells of slightly less and more volume with the shape and atoms relaxed, at 0 K", "program": "dft", "known_error": "In our tests of r²SCAN on nine mostly stiff crystals without moments, the gap's dE/d ln V was on average 1.0 eV from the measured one and its dE/dP 7 meV per GPa, though a soft crystal's error per GPa can be many times that."}, "notes": ["The slopes leave out spin–orbit coupling, which can change them.", "The remaining notes are on the crystal's structure and ground state.", "r²SCAN puts Cu's and Ag's filled d levels too high, so such a compound's gap is typically 0.6 to 1.1 eV too narrow, and can close."], "structure": {"cell": {"a": 13.05, "b": 3.863, "c": 9.147, "beta": 116.62}, "sites": [["Sr", "4i", 0.1737, 0, 0.7039], ["Cu", "4i", 0.4434, 0, 0.7055], ["Hf", "2a", 0, 0, 0], ["S", "2d", 0, 0.5, 0.5], ["S", "4i", 0.1532, 0, 0.2974], ["S", "4i", 0.3863, 0, 0.0558]], "relaxed_in": "r²SCAN", "starting_structure": "a calculated one, made by putting other elements into a structure from the Materials Project or the Crystallography Open Database and relaxing it with the learned potential PET-OMat"}, "values": {"gap_slope_with_pressure_meV_per_GPa": -37.1, "gap_slope_with_log_volume_eV": 2.31, "least_direct_gap_slope_with_log_volume_eV": 1.58, "hydrostatic_bulk_modulus_GPa": 62.2}, "ground_state": {"method": "r²SCAN", "program": "dft", "energy_above_hull_meV_per_atom": 0, "band_gap_eV": 0.4, "band_gap_with_spin_orbit_eV": 0.4, "magnetic_order": "none"}, "notes_on_the_results": {"notes": ["With 2% less and more volume (steps of 0.02 in ln V), and the shape and atoms relaxed, the pressure changes by +1.30 and −1.19 GPa, which is a bulk modulus of 62.2 GPa. Each 1% of volume changes a by 0.31%, b by 0.24% and c by 0.41%, and the angles too.", "The r²SCAN gap changes by −47 meV when squeezed and by +45 meV when stretched, so dE/d ln V is 2.31 eV and dE/dP is −37.1 meV per GPa.", "The least direct gap changes by −32 meV when squeezed and by +31 meV when stretched, so its dE/d ln V is 1.58 eV and its dE/dP is −25.5 meV per GPa."]}, "run_times": {"this_property": ["r²SCAN relaxation in a fixed cell, 7 runs (10 atoms, 200 k-points): from 11 s (2 steps) to 18 s (4 steps) on 16 vCPUs (AMD EPYC), summing to 1.8 min.", "r²SCAN single point with band energies, 3 runs (10 atoms, 108 k-points, bands at 61 k-points): 18 to 22 s each on 4 vCPUs (AMD EPYC), summing to 59 s.", "Together these used 33 vCPU-minutes."]}}